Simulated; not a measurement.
{"formula": "VIr2Al8", "space_group": "Immm", "property": "surface energy and work function", "of": {"face": "(0 1 1)", "termination": "half a plane of V, with Al at 0.73 Å beneath it as cut"}, "method": {"name": "r²SCAN on a slab", "program": "dft", "known_error": "In our r²SCAN tests, work functions were 0.2 eV too low on average and up to 0.7 (37 faces of 16 crystals), and five elements' mean surface energies within 21% of measurement; compounds' are untested."}, "notes": ["The surface stress is rough: in our test on one face of a metal, it went from 0.8 to 1.9 N/m with the mesh and the thickness.", "The cut leaves half of one plane on each side, and a face that ends in a whole plane can have very different values.", "The cut breaks 30.2 Al–Al (2.86 to 2.87 Å), 22.6 V–Al (2.61 to 3.04 Å) and 7.5 Ir–Al (2.59 Å) bonds per nm², for the two new faces together.", "The slab is bare and stoichiometric. A learned potential (PET-OMat) chose its cut and starting positions, from which r²SCAN relaxed it. A reconstruction may have been missed, and no other thickness was tried.", "The values leave out spin–orbit coupling."], "values": {"surface_energy_J_per_m2": 1.95, "work_function_eV": 3.52, "tensile_surface_stress_averaged_over_directions_N_per_m": 0.6, "outer_atoms_move_out_from_slab_middle_A": {"V": -0.31}}, "structure": {"cell": {"a": 3.962, "b": 7.46, "c": 11.116}, "sites": [["V", "2a", 0, 0, 0], ["Ir", "4i", 0, 0, 0.3001], ["Al", "4h", 0, 0.1901, 0.5], ["Al", "4j", 0.5, 0, 0.1522], ["Al", "8l", 0, 0.2762, 0.1585]], "relaxed_in": "r²SCAN", "starting_structure": "a calculated one from the Alexandria database", "slab": {"atoms": 44, "thickness_A": 12.4, "surface_cell": {"a": 6.98, "b": 7.92, "gamma": 106.5}}}, "ground_state": {"method": "r²SCAN", "program": "dft", "energy_above_hull_meV_per_atom": 10, "magnetic_order": "none"}, "notes_on_the_results": {"notes": ["Another cut of this face gives 2.04 J/m², as the mean of its two sides."]}, "run_times": {"this_property": ["The learned potential PET-OMat, first guess at the structure, which DFT may not use (11 atoms): 10 s on 4 vCPUs (Intel Xeon).", "The learned potential PET-OMat, screening and relaxations of candidate slabs, 3 runs (at most 112 atoms): from 26 s (1 face) to 4.3 min (13 faces) on 16 vCPUs (AMD EPYC), summing to 5.9 min.", "r²SCAN relaxation in a fixed cell, 4 runs (cell with vacuum): from 28 s (22 atoms, 60 k-points, 5 steps) to 72 s (44 atoms, 30 k-points, 6 steps) on 16 vCPUs, summing to 3.5 min.", "r²SCAN single point, 8 runs: from 14 s (11 atoms, 1,200 k-points) to 96 s (55 atoms, 40 k-points, cell with vacuum) on 16 vCPUs, summing to 6.4 min.", "Together these used 4.2 vCPU-hours.", "These runs were for 4 cuts of its faces together."]}}